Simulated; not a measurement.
{"formula": "Cr3NiP2", "space_group": "Pmc2_1", "property": "relaxed structure and formation energy", "method": {"name": "r²SCAN", "program": "dft", "known_error": "On magnetic metals in our tests, it missed measured formation enthalpies by 0.08 eV per atom and volumes by 2% on average. Its competing phases and elements may have used any of our builds. Put on one zero, their energies agreed within 0.13 meV per atom in nine of ten, but about one magnetic run in fifty ended in another state."}, "notes": ["A learned potential took the relaxation's first steps, and DFT finished it. No distortion of lower symmetry was looked for, except any that an order of spins or orbitals brings, so the crystal may be unstable against one.", "The hull is built from a list of measured and predicted phases of these elements, in the same method. Most of those were relaxed by a learned potential and then loosely by DFT, which in a few left the potential's cell as it was.", "In our tests the cohesive energies of 22 transition metals missed by 0.4 eV per atom on average, and a compound carries its elements' errors in proportion.", "The states at the Fermi level are averaged over about 0.1 eV.", "A label such as Cr1 counts that element's sites, in the structure's order.", "Our list of phases has no other structure of this formula, so none was compared.", "r²SCAN puts the magnetic metals Cr, Fe and Co too low in energy beside many of their compounds, so one that has been made can seem unstable, most of all where that element is among its competing phases. In our tests, the formation energies of CoSb, Co₂P, Zr₂Co, HfCo₂, FeGe, FeSi and Cr₃Si lay about 0.1 to 0.2 eV per atom above measured ones, but those of Pt's alloys with Cr or Fe (CrPt₃, FePt, FePt₃ and Fe₃Pt) lay about as far below.", "r²SCAN can give a metal moments that are too large, or that the real one lacks, and can choose the wrong order.", "r²SCAN's large moments on Cr made several metals' volumes over 5% too large in our tests."], "caution": "Some of these results are doubtful; see the notes after them.", "structure": {"cell": {"a": 3.569, "b": 6.893, "c": 5.988}, "sites": [["Cr", "2a", 0, 0.0841, 0], ["Cr", "2a", 0, 0.3046, 0.3943], ["Cr", "2b", 0.5, 0.4225, 0.0663], ["Ni", "2b", 0.5, 0.1827, 0.6792], ["P", "2a", 0, 0.3798, 0.7699], ["P", "2b", 0.5, 0.1186, 0.2937]], "relaxed_in": "r²SCAN", "before_relaxation": {"source": "a guess, made by putting other elements into another crystal's structure, and relaxing or resizing it with learned potentials", "space_group": "Pmc2_1", "cell": {"a": 3.582, "b": 7.048, "c": 6.035}, "sites": [["Cr", "2a", 0, 0.0794, 0], ["Cr", "2a", 0, 0.3122, 0.3824], ["Cr", "2b", 0.5, 0.4347, 0.0691], ["Ni", "2b", 0.5, 0.1861, 0.675], ["P", "2a", 0, 0.3674, 0.7749], ["P", "2b", 0.5, 0.1145, 0.2908]]}}, "values": {"formation_energy_eV_per_atom": -0.475, "energy_above_hull_meV_per_atom": 34, "cohesive_energy_eV_per_atom": 4.12, "band_gap_eV": 0.0, "states_at_fermi_level_per_eV_per_atom": 0.49, "unenhanced_sommerfeld_coefficient_mJ_per_K2_per_mol_of_atoms": 1.15, "density_g_per_cm3": 6.24, "volume_Å3_per_atom": 12.27, "magnetic_order": "ferrimagnetic", "kind_of_order_is_decided_in_this_method": false, "net_moment_μB_per_formula_unit": 1.38, "dimensions_of_bonding": 3, "is_polar": true, "nearest_neighbours_Å": {"Ni–P": 2.19, "Cr–P": 2.28}, "neighbours": {"Cr1": "5 P (1 at 2.46, 2 at 2.52 and 2 at 2.58 Å), 4 Ni (2 at 2.71 and 2 at 2.78 Å) and 4 Cr (1 at 2.75, 1 at 2.81 and 2 at 2.96 Å)", "Cr2": "4 P (2 at 2.28, 1 at 2.30 and 1 at 2.31 Å), 2 Ni at 2.61 Å and 6 Cr at 2.75 to 2.81 Å [CrP₄ tetrahedron, angles 96 to 117°]", "Cr3": "5 P (1 at 2.50, 2 at 2.53 and 2 at 2.56 Å), 6 Cr (2 at 2.78, 2 at 2.79 and 2 at 2.96 Å) and 2 Ni at 2.80 and 2.85 Å", "Ni": "4 P (1 at 2.19, 2 at 2.31 and 1 at 2.35 Å) and 8 Cr at 2.61 to 2.85 Å [NiP₄ tetrahedron, angles 97 to 119°]", "P1": "7 Cr at 2.30 to 2.56 Å and 2 Ni at 2.31 Å", "P2": "2 Ni at 2.19 and 2.35 Å and 7 Cr at 2.28 to 2.58 Å"}, "shortest_distances_of_other_pairs_Å": {"Ni–Ni": 3.57}, "lowest_mixture_of_other_formulas": [{"formula": "Cr2P", "space_group": "P-62m", "share_of_atoms": 0.5, "formation_energy_eV_per_atom": -0.406, "structure_is_from": "the Materials Project"}, {"formula": "CrNiP", "space_group": "Pnma", "share_of_atoms": 0.5, "formation_energy_eV_per_atom": -0.612, "structure_is_from": "the Materials Project"}], "energy_above_that_mixture_meV_per_atom": 34}, "notes_on_the_results": {"notes": ["Through its 5 P, Cr1 shares edges with 8 Cr and 4 Ni, and corners with 14 Cr (Cr–P–Cr 111 to 142°) and 2 Ni. Through its 4 P, Cr2 shares edges with 6 Cr and 2 Ni, and corners with 12 Cr (Cr–P–Cr 103 to 142°) and 4 Ni. Through its 5 P, Cr3 shares edges with 10 Cr and 2 Ni, and corners with 10 Cr (Cr–P–Cr 135 to 140°) and 6 Ni. Through its 4 P, Ni shares edges with 8 Cr, and corners with 12 Cr and 4 Ni (Ni–P–Ni 101 to 119°).", "The formation energy is relative to antiferromagnetic bcc Cr, ferromagnetic fcc Ni and black P (measured enthalpies usually start from red P or else from white P, which lies higher).", "The relaxed crystal is itself among the listed phases, one built by analogy with a form of Mn₃NiP₂.", "The magnetic order is undecided, since the lowest states are too close to rank with confidence.", "A non-collinear magnetic order, of which none was calculated, is likely to be lower.", "In its magnetic order, a distortion shifts atoms by up to 0.03 Å, which is averaged out in the structure that is given."]}, "run_times": {"relaxation_and_ground_state": ["The learned potential PET-OMat, first guess at the structure, which DFT may not use (12 atoms): 11 s on 4 vCPUs (AMD EPYC).", "r²SCAN single point (12 atoms, 60 k-points, spin-polarised): 4.7 min on 4 vCPUs (AMD EPYC).", "r²SCAN relaxation, 7 runs (spin-polarised): from 31 s (12 atoms, 270 k-points, 7 steps) to 1.7 min (12 atoms, 270 k-points, 10 steps) on 16 vCPUs (AMD EPYC), summing to 6.0 min.", "r²SCAN single point, 7 runs (12 atoms, light settings): from 15 s (224 k-points) to 26 s (240 k-points, spin-polarised) on 4 vCPUs (AMD EPYC), summing to 2.7 min.", "r²SCAN single point, 50 runs (spin-polarised): from 10 s (12 atoms, 224 k-points, light settings) to 59 s (24 atoms, 120 k-points, light settings) on 16 vCPUs (AMD EPYC), summing to 19 min.", "r²SCAN single point with band energies (12 atoms, 648 k-points, bands at 395 k-points, spin-polarised): 57 s on 16 vCPUs (AMD EPYC).", "Together these used 7.5 vCPU-hours."]}}